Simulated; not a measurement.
{"formula": "Ba3Ru2TaO9", "space_group": "P6_3/mmc", "property": "relaxed structure and formation energy", "method": {"name": "r²SCAN", "program": "dft", "known_error": "On oxides and halides in our tests, it missed measured formation enthalpies by 0.07 eV per atom and volumes by 1% on average. Its competing phases and elements may have used any of our builds. Put on one zero, their energies agreed within 0.13 meV per atom in nine of ten, but about one magnetic run in fifty ended in another state."}, "notes": ["A learned potential took the relaxation's first steps, and DFT finished it. No distortion of lower symmetry was looked for, except any that an order of spins or orbitals brings, so the crystal may be unstable against one.", "The values with spin–orbit coupling rest on a further run, with no atom moved and the spins started along c. All the others leave it out.", "The hull is built from a list of measured and predicted phases of these elements, in the same method. Most of those were relaxed by a learned potential and then loosely by DFT, which in a few left the potential's cell as it was.", "In our tests the cohesive energies of 22 transition metals missed by 0.4 eV per atom on average, and a compound carries its elements' errors in proportion.", "The states at the Fermi level are averaged over about 0.1 eV.", "A label such as Ba1 counts that element's sites, in the structure's order.", "The formation energy is relative to bcc Ba, hcp Ru, bcc Ta and O₂ molecules.", "Our list of phases has no other structure of this formula, so none was compared.", "Without a U, r²SCAN can turn an insulating oxide or halide with moments into a metal.", "r²SCAN can give a metal moments that are too large, or that the real one lacks, and can choose the wrong order."], "caution": "Some of these results are doubtful; see the notes after them.", "values": {"formation_energy_eV_per_atom": -2.533, "energy_above_hull_meV_per_atom": 0, "cohesive_energy_eV_per_atom": 6.01, "band_gap_eV": 0.0, "states_at_fermi_level_per_eV_per_atom": 0.24, "unenhanced_sommerfeld_coefficient_mJ_per_K2_per_mol_of_atoms": 0.56, "density_g_per_cm3": 7.68, "volume_Å3_per_atom": 13.54, "magnetic_order": "ferromagnetic", "kind_of_order_is_decided_in_this_method": false, "net_moment_μB_per_formula_unit": 1.0, "formation_energy_with_spin_orbit_eV_per_atom": -2.533, "band_gap_with_spin_orbit_eV": 0.0, "states_at_fermi_level_with_spin_orbit_per_eV_per_atom": 0.25, "dimensions_of_bonding": 3, "is_polar": false, "nearest_neighbours_Å": {"Ta–O": 1.99, "Ru–O": 2.0, "Ba–O": 2.81}, "neighbours": {"Ba1": "12 O (6 at 2.88 and 6 at 2.91 Å) [BaO₁₂ anticuboctahedron]", "Ba2": "12 O (3 at 2.81, 6 at 2.88 and 3 at 3.00 Å) [BaO₁₂ cuboctahedron]", "Ru": "6 O (3 at 2.00 and 3 at 2.06 Å) and 1 Ru at 2.45 Å [RuO₆ octahedron]", "Ta": "6 O at 1.99 Å [TaO₆ octahedron]", "O1": "2 Ru at 2.00 Å (76° apart) and 4 Ba (2 at 2.81 and 2 at 2.88 Å)", "O2": "1 Ta at 1.99 Å, 1 Ru at 2.06 Å (Ta–O–Ru 180°) and 4 Ba (2 at 2.88, 1 at 2.91 and 1 at 3.00 Å)"}, "shortest_distances_of_other_pairs_Å": {"Ba–Ru": 3.46, "Ba–Ta": 3.54, "Ba–Ba": 3.99}, "lowest_mixture_of_other_formulas": [{"formula": "Ba4Ru3TaO12", "space_group": "R-3m", "share_of_atoms": 0.849, "formation_energy_eV_per_atom": -2.416, "structure_is_by_analogy": true}, {"formula": "Ba5Ta4O15", "space_group": "P-3m1", "share_of_atoms": 0.145, "formation_energy_eV_per_atom": -3.315, "structure_is_from": "the Materials Project"}, {"formula": "Ru", "share_of_atoms": 0.006}], "energy_above_that_mixture_meV_per_atom": -1}, "structure": {"cell": {"a": 5.753, "c": 14.173}, "sites": [["Ba", "2b", 0, 0, 0.25], ["Ba", "4f", "1/3", "2/3", 0.0945], ["Ru", "4f", "1/3", "2/3", 0.6636], ["Ta", "2a", 0, 0, 0], ["O", "6h", 0.5084, 0.0168, 0.25], ["O", "12k", 0.1639, 0.3278, 0.5802]], "relaxed_in": "r²SCAN", "before_relaxation": {"source": "a guess, made by putting other elements into another crystal's structure, and relaxing or resizing it with learned potentials", "space_group": "P6_3/mmc", "cell": {"a": 5.761, "c": 14.092}, "sites": [["Ba", "2b", 0, 0, 0.25], ["Ba", "4f", "1/3", "2/3", 0.0949], ["Ru", "4f", "1/3", "2/3", 0.6633], ["Ta", "2a", 0, 0, 0], ["O", "6h", 0.5075, 0.015, 0.25], ["O", "12k", 0.164, 0.328, 0.5806]]}}, "notes_on_the_results": {"notes": ["Through its 12 O, Ba1 shares faces with 6 Ba, 6 Ru and 2 Ta, and corners with 12 Ba. Through its 12 O, Ba2 shares faces with 7 Ba, 4 Ru and 3 Ta, and corners with 9 Ba and 3 Ru. Through its 6 O, Ru shares faces with 7 Ba and 1 Ru, and corners with 3 Ba and 3 Ta. Through its 6 O, Ta shares faces with 8 Ba, and corners with 6 Ru.", "The relaxed crystal is itself among the listed phases, one built by analogy with a form of Ba₃BiRu₂O₉.", "The magnetic order is undecided, since the lowest states are too close to rank with confidence.", "The Ru ions lie on a symmetry axis and, by a rough count from the net moment, may have their d level partly filled, and no run started from a Jahn–Teller distortion that alternates from ion to ion. So r²SCAN could have missed a gap that needs such a distortion, or an order of the orbitals or charges."]}, "run_times": {"relaxation_and_ground_state": ["The learned potential PET-MAD, first guess at the structure, which DFT may not use (30 atoms): 14 s on 4 vCPUs (AMD EPYC).", "r²SCAN single point, 2 runs (30 atoms): 22 s (108 k-points, light settings) and 33 s (32 k-points, spin-polarised) on 4 vCPUs (AMD EPYC).", "r²SCAN single point, 11 runs (spin-polarised): from 13 s (30 atoms, 108 k-points, light settings) to 76 s (60 atoms, 54 k-points, light settings) on 16 vCPUs, summing to 6.6 min.", "r²SCAN relaxation (30 atoms, 147 k-points, spin-polarised, 6 steps): 30 s on 16 vCPUs (AMD EPYC).", "r²SCAN single point (30 atoms, 108 k-points, spin-polarised, light settings): 32 s on 16 vCPUs (AMD EPYC).", "r²SCAN single point with band energies, 2 runs (30 atoms, 324 k-points, spin-polarised): 34 s (bands at 8 k-points) and 50 s (bands at 71 k-points) on 16 vCPUs (AMD EPYC).", "r²SCAN single point with density of states (30 atoms, 50 k-points, 400-point k-mesh for the density of states, spin-polarised): 27 s on 16 vCPUs (AMD EPYC).", "r²SCAN+SOC single point with density of states (30 atoms, 50 k-points, 400-point k-mesh for the density of states): 5.7 min on 16 vCPUs (AMD EPYC).", "Together these used 4.1 vCPU-hours."]}}